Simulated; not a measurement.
{"formula": "Y3RhPd2", "space_group": "Cmmm", "property": "orbital make-up of the electronic states", "method": {"name": "r²SCAN, with Löwdin's projections of the states", "program": "our DFT code", "known_error": "In our tests on 61 crystals, our DFT code and VASP agreed within 0.05 eV on a centre and 1 point on a share nine times in ten, but another choice of orbitals often changes a share by 10 to 60% of itself, and typically moves a centre by 0.1 eV, or by 0.3 for an early metal's d and 0.7 for a metal's p."}, "notes": ["Our DFT code projects the states on free atoms' orbitals, made orthogonal by Löwdin's method, and our own script averages over energy, so counts and shares are approximate.", "A shell's centre is the mean energy of the middle 80% of its filled states, over all its element's atoms, and its marks are the means around their 10% and 90% points. Its count includes its share of the bonds, so a formally empty shell has one too.", "Energies are from the Fermi level, and states are counted down to −12 eV, or −17 for Y 4d. A shell may have gaps between its marks, so its centre is a mean and needn't be a level. Weight in a distant band can pull a mark far out, and the centre too.", "Densities of states are of both spins, and are converged to about 5%, except beside narrow peaks and in dips. Those at the Fermi level are averaged over about 0.1 eV, so beside a steep edge they take in its tail.", "The rest of the states lies in shells that aren't named, such as most elements' outer s, or in no orbital, as between the atoms. Most metals' empty p shells aren't projected on, so their neighbours' counts and shares take in part of that weight.", "The d shell of Y is wide enough to take in part of the neighbours' states, so its weight in the filled states and at the Fermi level can be too high."], "structure": {"cell": {"a": 4.906, "b": 14.702, "c": 6.96}, "sites": [["Y", "4k", 0, 0, 0.2461], ["Y", "8n", 0, 0.3314, 0.2442], ["Rh", "4i", 0, 0.1665, 0], ["Pd", "2b", 0.5, 0, 0], ["Pd", "2c", 0.5, 0, 0.5], ["Pd", "4j", 0, 0.1659, 0.5]], "relaxed_in": "r²SCAN", "starting_structure": "a calculated one from the Alexandria database"}, "values": {"filled_shells": {"Y 4d": {"electrons_per_atom": 2.0, "centre_eV": -2.5, "lower_mark_eV": -4.1, "upper_mark_eV": -0.4}, "Rh 4d": {"electrons_per_atom": 8.4, "centre_eV": -2.42, "lower_mark_eV": -3.5, "upper_mark_eV": -1.5}, "Pd 4d": {"electrons_per_atom": 9.3, "centre_eV": -3.45, "lower_mark_eV": -4.1, "upper_mark_eV": -2.4}}, "states_at_the_fermi_level_per_eV_per_atom": 0.5, "mean_states_per_eV_per_atom_in_ranges_from_the_fermi_level": {"−1.5 to 0 eV": 0.46, "−0.3 to 0 eV": 0.52, "0 to 0.3 eV": 0.55, "0 to 1.5 eV": 0.78}, "shares_at_the_fermi_level_percent": {"Y 4d": 52, "Rh 4d": 12, "Pd 4d": 11, "the rest": 25}, "states_at_the_fermi_level_per_eV_per_atom_of_its_element": {"Y 4d": 0.52, "Rh 4d": 0.35, "Pd 4d": 0.16}}, "ground_state": {"method": "r²SCAN", "program": "our DFT code", "energy_above_hull_meV_per_atom": 21, "magnetic_order": "none"}, "notes_on_the_results": {"notes": ["Within 1.5 eV of the Fermi level the density of states, per eV and atom and averaged over about 0.1 eV, is highest (1.26) at the upper end of that range. Within 1.5 eV of the Fermi level it is lowest (0.33) at −0.70 eV."]}, "run_times": {"this_property": ["Our DFT code, r²SCAN single point with density of states (12 atoms, 320 k-points, 1,960-point k-mesh for the density of states): 63 s on 16 vCPUs (AMD EPYC)."]}}